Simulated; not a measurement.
{"formula": "LaZnIn5", "space_group": "P4/mmm", "property": "optical response and colour of a metal", "method": {"name": "r²SCAN", "program": "dft", "known_error": "In our tests on 21 metals, its reflectance near 633 nm missed the measured one by 4 percentage points in the median, but by 19 to 28 in copper, TiN and AuAl₂, and in an earlier test by 38 in VN."}, "notes": ["The spectrum is that of independent particles, without local fields or spin–orbit coupling. The free electrons' damping isn't calculated, but taken as 0.1 eV. The transitions between bands are smeared by 0.1 eV, and their lifetimes, which would smooth peaks and dips, are left out.", "A reflectance is a flat surface's at normal incidence, and the colour is that of its mirror reflection in daylight. They and ε are means over polarisations. The film is free-standing and has that mean ε, and the sunlight is AM1.5G. The sphere is far smaller than the wavelength, and a value for a range is a mean over photon energy.", "r²SCAN misplaces the f levels of La, so the transitions from or to them are unreliable.", "The lowest plasmon is taken as the first energy at which ε₁ rises through zero with an ε₂ under 2, or under 5 if that zero is sharp. The strongest peak of energy loss can lie far higher. Over 8 eV ε₁ often grazes zero, so the plasmon can be many eV wide, and another zero could have counted. Its energy hasn't been tested against measurement."], "structure": {"cell": {"a": 4.865, "c": 7.593}, "sites": [["La", "1a", 0, 0, 0], ["Zn", "1b", 0, 0, 0.5], ["In", "1c", 0.5, 0.5, 0], ["In", "4i", 0, 0.5, 0.3011]], "relaxed_in": "r²SCAN", "starting_structure": "a calculated one from the Alexandria database"}, "values": {"unscreened_plasma_energy_of_free_electrons_eV": 5.75, "least_unscreened_plasma_energy_over_polarisations_eV": 5.59, "polarisation_of_plasmon_and_onset": "none, as they are those of the mean ε", "lowest_plasmon_eV": 11.6, "interband_onset_eV": null, "reflectance_percent": {"450 nm": 64, "550 nm": 72, "633 nm": 73, "650 nm": 73}, "permittivity_at_633_nm": {"ε1": -17, "ε2": 20}, "interband_ε2": {"0.5 eV": 138, "0.75 eV": 76, "1 eV": 46, "1.25 eV": 33, "1.5 eV": 25, "2 eV": 19, "3 eV": 11, "5 eV": 5.0}, "plasmonic_quality_−ε1/ε2_at_633_nm": 0.83, "colour_CIELAB": {"L*": 88, "a*": 0, "b*": 6, "C*": 6}, "sunlight_absorbed_by_an_opaque_piece_percent": 24, "daylight_through_a_10_nm_film_percent": 23, "width_of_hyperbolic_range_eV": 0.0, "absorption_of_a_small_sphere_in_water_um2_per_um3": {"400 to 700 nm": 15, "700 to 1350 nm": 2.7}, "mean_interband_ε2_from_800_to_2500_nm": 57}, "ground_state": {"method": "r²SCAN", "program": "dft", "energy_above_hull_meV_per_atom": 37, "magnetic_order": "none"}, "notes_on_the_results": {"notes": ["The free electrons' plasma energy is 5.75 eV (5.8 across c and 5.6 along c). With the transitions between bands, the lowest plasmon lies at 11.60 eV, where the mean ε₁ rises through zero and ε₂, with the free electrons' part, is 0.27.", "The mean ε₂ of the transitions between bands is already over 1 at 0.3 eV, the lowest energy that is looked at, so no onset is given. A clear window, in which it stays under 1 just above the plasmon, is looked for only where the plasmon lies under 5 eV.", "The absorption of a small sphere of it in water has no strong, clear peak between 0.5 and 5 eV, but rises to 80 μm² per μm³ by 5 eV. The sphere's plasmon needs ε₁ near −3.5 and a small ε₂."]}, "run_times": {"this_property": ["r²SCAN single point with independent-particle optics (7 atoms, 384 k-points, 192-point k-mesh for the optics, 107 bands, k·p interpolation between the k-points): 80 s on 4 vCPUs (AMD EPYC)."]}}